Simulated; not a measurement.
{"formula": "PF5", "space_group": "P6_3/mmc", "property": "Bader charges", "method": {"name": "r²SCAN+rVV10, with Bader's analysis of the density", "program": "our DFT code", "known_error": "In our tests on over 100 crystals, our DFT code's and VASP's mean charges of an element differed by 0.01 e in the median, and by about 0.3 e at most, in perchlorates, where our DFT code's match a calculation with all the electrons."}, "notes": ["A Bader charge is not an oxidation state: in a salt it's usually smaller, and in an alloy it also counts how the atoms share the space.", "Our own script averages the atoms' charges, and gives any maximum of the density on a bond between two like atoms of a non-metal or metalloid to those atoms.", "The remaining notes are on the crystal's structure and ground state.", "In a crystal of molecules, the gap in r²SCAN+rVV10 was typically 35 to 45% narrower than by G₀W₀ in our tests."], "caution": "The crystal's structure or ground state is in some doubt; see the notes after the results.", "structure": {"cell": {"a": 5.397, "c": 5.934}, "sites": [["P", "2c", "1/3", "2/3", 0.25], ["F", "4f", "1/3", "2/3", 0.5186], ["F", "6h", 0.169, 0.338, 0.25]], "relaxed_in": "r²SCAN+rVV10", "starting_structure": "a calculated one from the Materials Project"}, "values": {"mean_charges_e": {"P": 4.01, "F": -0.8}, "mean_basin_volumes_Å3": {"P": 2.4, "F": 14.3}}, "ground_state": {"method": "r²SCAN+rVV10", "program": "our DFT code", "energy_above_hull_meV_per_atom": 0, "magnetic_order": "none"}, "notes_on_the_results": {"notes": ["The remaining notes are on the crystal's structure and ground state.", "Learned potentials relaxed some other structures of this formula and put them higher, and DFT didn't calculate them, so one may still be lower."]}, "run_times": {"this_property": ["Our DFT code, r²SCAN+rVV10 single point with Bader charges (12 atoms, 7×7×7 k-mesh): 22 s on 4 vCPUs (AMD EPYC)."]}}